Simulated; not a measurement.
{"step": "MoF6* → MoF5* + F*", "covered_by": "O*, 12 in the cell, or 10.7 a nm²", "face": "Mo(110)", "about": "Part of a network of reactions for the thermal atomic layer deposition of Mo on itself. The slab was cut from the crystal at rev-vdW-DF2's lattice (a = 3.149 Å), and is 6.7 Å thick, with its lowest 50% of atoms held. In rev-vdW-DF2's tests of this slab with Cl, CO and an adatom, a finer k-mesh than the energies' moved an energy of adsorption by up to 0.03 eV (1.5%), a wider cell (where the site was the same) by 0.02 eV (0.8%), and more held layers by 0.02 eV (0.9%), where the percentages are of those energies' mean size. ", "method": "Plane-wave PAW DFT in our DFT code. rev-vdW-DF2 made the structures and vibrations, from starts that learned potentials proposed, and r²SCAN+rVV10, optB88-vdW and RPBE are single points on those structures. optB88-vdW is close kin to rev-vdW-DF2, so their agreement shows little. RPBE has no dispersion, so it binds large fragments too weakly, to the slab and to each other. A star marks what is adsorbed. Energies are electronic, with no zero-point energy unless they say so. PET-MAD ran with D3 dispersion. The slab is Mo64, with its lowest 32 atoms held, in a cell of 1.12 nm² by 25 Å, with a dipole correction. Its k-mesh is 2×2 shifted for structures and 3×3 for energies, which are extrapolated from a Gaussian smearing of 0.2 eV. Each energy had a search for lower electronic states. rev-vdW-DF2's also tested for a magnet, and the other methods have spin only where it found one. In a bond or a structure the slab's atoms are marked (s) and the layer's (l), and z is from the slab's highest atom under the layer alone. Atoms count as bonded within 1.22 times the sum of their covalent radii plus 0.1 Å, and hollows of different stacking aren't told apart. Wavenumbers are with the slab held still, so by the reduced mass the stretch of a bond to one of its atoms is too low, by up to about half where that atom is much the lighter. The layer is held still too, so the stretch of a heavy atom's bond to one of its light atoms can be several times too low. The layer's copies are spectators, and whatever the equation names is added to them. Every structure has that same count, which stay whole on the slab but are arranged anew, and its energy is taken against the layer alone, as its own search arranged it, which needn't be the lowest way. What is added can squeeze the spectators into the rest of a small cell, which can cost more than on a wide face at this coverage. Only a metal atom that is added, bare or in a complex, may bond to spectators, and not if one of its ligands is their like. Any other bond to one counts as another species, and so as another step. Whether such a layer would form, or last at a process's temperature, isn't tested here. Each reactant and product is at its lowest found, in a cell of its own with the whole layer. But MoF6* was sought by landing the free molecule, so a lower form may lie behind a barrier. A path may pass through such a form, and the values still count from the given one.", "the_layer_alone_in_rev-vdW-DF2": {"copies_by_their_bonds": {"O to 3 Mo": 11, "O to 4 Mo": 1}}, "search": "The learned potential PET-MAD began 18 scans and 40 guesses with the bonds half made, tried tops in 64 further arrangements of the spectators, and refined the lowest. DFT tried 2 of its lowest paths, and a lower one may exist. Moves between sites, of the spectators too, are taken to be faster than the step.", "known_errors": ["Against 15 barriers of small molecules on Ru, Rh, Ir and NiAl, derived from measurements (three are those of functionals that match molecular beams, one of them RPBE), the mean absolute error was 0.41 eV (46% of the mean size) in rev-vdW-DF2, 0.50 (55%) in r²SCAN+rVV10, 0.35 (39%) in optB88-vdW and 0.16 (18%) in RPBE. On average rev-vdW-DF2 put the 7 from the gas 0.56 eV (77%) too low, the 5 splittings on the surface 0.29 eV (31%) too low and the 3 recombinations 0.28 eV (22%) too high. In rev-vdW-DF2, 29 differences between them of over 0.2 eV (0.87 on average) were 58% off, and 86% had the right sign. So rev-vdW-DF2 missed our pass mark (0.2 eV and 25%, with differences under 50% off and 85% right in sign). RPBE met it. Trends between faces are barely tested. No measured case had a halogen, a precursor or a large ligand, or was on Mo or a silicide.", "In all 26 whole reactions that were checked against tabulated enthalpies (of metal halides, carbonyls and RuO₄), all four methods put the way from the gaseous precursor to the film too far uphill, by a mean 1.6 to 1.9 eV a molecule (47% to 57% of the mean size). Their spread doesn't show this error, and how it's shared among the steps is unknown.", "That check is of clean faces. Among spectators only two values were checked, water's binding among O on Ru and CO's barrier to burning among O on Rh (with 0.44 of a layer, against the measured 0.5), and the mean absolute error was 0.18 eV (20% of the mean size) in rev-vdW-DF2, 0.33 (37%) in r²SCAN+rVV10, 0.18 (21%) in optB88-vdW and 0.27 (30%) in RPBE. These are too few for a pass.", "A lower arrangement may exist. A fragment that is no step's reactant has seldom had such a start.", "Of 161 random states and tops on covered faces, a search twice as long from another seed found one lower by over 0.1 eV for 29 (18%), by 1.12 eV at most, and only a higher one for 25. It found one for 1 of the 2 that had none.", "In 14 random cases with no spin in the narrower cells, VASP's r²SCAN+rVV10 gave the saddles' heights over their two ends within 0.008 eV of this program's on average (1.0% of their mean size), and 0.04 eV at worst."], "outcome": "The top is a saddle that was converged on DFT's forces, with a negative curvature along its mode. DFT relaxations from its two sides gave the structures before and after it. Those could stop at 0.05 eV/Å, so either may be a shelf and no true minimum.", "top_above_the_reactants_eV": {"covered": {"rev-vdW-DF2": 0.34, "r²SCAN+rVV10": 0.26, "optB88-vdW": 0.31, "RPBE": 0.38, "range": "0.12 eV, 37% of their mean size (0.08 eV without RPBE)"}, "clean": {"r²SCAN+rVV10": 0.56, "optB88-vdW": 0.61, "RPBE": 0.3}}, "top_above_the_free_molecule_eV": {"covered": {"r²SCAN+rVV10": -1.87, "optB88-vdW": -1.28, "RPBE": 0.2, "signs": "differ, but only by RPBE's"}, "clean": {"r²SCAN+rVV10": -2.82, "optB88-vdW": -2.2, "RPBE": -1.16}}, "top_above_the_products_eV": {"covered": {"rev-vdW-DF2": 1.09, "r²SCAN+rVV10": 1.07, "optB88-vdW": 1.01, "RPBE": 0.73, "range": "0.36 eV, 37% of their mean size (0.08 eV without RPBE)"}, "clean": {"r²SCAN+rVV10": 2.48, "optB88-vdW": 2.42, "RPBE": 1.92}}, "reaction_energy_eV": {"covered": {"rev-vdW-DF2": -0.75, "r²SCAN+rVV10": -0.81, "optB88-vdW": -0.7, "RPBE": -0.35, "range": "0.46 eV, 70% of their mean size (0.11 eV without RPBE)", "signs": "agree"}, "clean": {"rev-vdW-DF2": -1.88, "r²SCAN+rVV10": -1.93, "optB88-vdW": -1.82, "RPBE": -1.62}}, "rise_of_the_top_from_the_clean_face_eV": {"r²SCAN+rVV10": 0.95, "optB88-vdW": 0.92, "RPBE": 1.36, "signs": "agree"}, "rates": {"about": "By transition-state theory, at kT/h over the highest in free energy of the top and the two sides, with no tunnelling, diffusion or count of equivalent paths. Where two fragments meet, a constant is per site, and is to be multiplied by both coverages. The adsorbate's atoms vibrate harmonically on a rigid slab, with imaginary modes and those under 50 cm⁻¹ raised to that, which understates the entropy of what is loosely bound. They leave out the layer's own vibrations and the entropy of its arrangements.", "°C": [200, 300, 400], "forward": {"rev-vdW-DF2_zero_point_change_to_the_top_eV": -0.01, "rev-vdW-DF2_prefactor_over_the_top_at_300_°C_per_s": "3.3e+12", "log10_rate_constant_per_s": {"rev-vdW-DF2": [9.0, 9.7, 10.1], "r²SCAN+rVV10": [9.8, 10.3, 10.6], "optB88-vdW": [9.3, 9.9, 10.3], "RPBE": [8.6, 9.3, 9.8], "range": [1.2, 1.0, 0.8], "range_without_RPBE": [0.8, 0.6, 0.5]}}, "backward": {"rev-vdW-DF2_zero_point_change_to_the_top_eV": -0.02, "rev-vdW-DF2_prefactor_over_the_top_at_300_°C_per_s": "2.5e+13", "log10_rate_constant_per_s": {"rev-vdW-DF2": [2.0, 4.0, 5.5], "r²SCAN+rVV10": [2.2, 4.2, 5.6], "optB88-vdW": [2.8, 4.7, 6.0], "RPBE": [5.9, 7.2, 8.2], "range": [3.9, 3.2, 2.7], "range_without_RPBE": [0.8, 0.7, 0.5]}}, "from_the_gas": {"about": "Of an ideal gas that is trapped at every collision, and then either leaves or takes this step, on 15 sites a nm². It assumes a free way to where the path begins, which may be a ready hole in the layer, so the real chance may be orders of magnitude lower.", "collisions_per_site_and_s_at_10_Pa": [5600.0, 5100.0, 4700.0], "log10_chance_per_collision_if_the_way_in_is_free": {"rev-vdW-DF2": [0.0, 0.0, 0.0], "r²SCAN+rVV10": [0.0, 0.0, 0.0], "optB88-vdW": [0.0, 0.0, 0.0], "RPBE": [-5.5, -5.0, -4.6], "range": [5.5, 5.0, 4.6], "range_without_RPBE": [0.0, 0.0, 0.0]}}}, "in_rev-vdW-DF2": {"apart": {"MoF6*": "F to 2 Mo; F to 1 Mo (×2)", "MoF5*": "Mo to 1 Mo; F to 2 Mo (×2); Mo to a spectator's O", "F*": "F to 3 Mo"}, "along_the_path": {"before": {"eV_against_the_top_on_the_structures_mesh": -0.13, "parting_Mo1–F4_Å": 2.16, "bonded": "F to 1 Mo (×2); F to 2 Mo"}, "top": {"eV_against_the_top_on_the_structures_mesh": 0.0, "parting_Mo1–F4_Å": 2.82, "bonded": "F to 1 Mo (×2); F to 3 Mo"}, "after": {"eV_against_the_top_on_the_structures_mesh": -0.62, "parting_Mo1–F4_Å": 4.56, "bonded": "Mo to 2 Mo; F to 1 Mo (×2); F to 3 Mo; Mo to a spectator's O"}}, "at_the_top": {"bonds_to_the_slab_Å": {"F3–Mo(s)": [2.2], "F4–Mo(s)": [2.15, 2.29, 2.4], "F7–Mo(s)": [2.29]}, "own_bonds_Å": {"Mo1–F2": 1.88, "Mo1–F3": 2.08, "Mo1–F5": 1.83, "Mo1–F6": 1.82, "Mo1–F7": 1.93}, "bader_charge_e": -1.16, "bader_charges_e": {"Mo1": 2.53, "F2": -0.57, "F3": -0.71, "F4": -0.7, "F5": -0.52, "F6": -0.53, "F7": -0.66}, "work_function_eV": {"the_layer_alone": 5.94, "with_it": 6.18}, "moment_of_the_cell_μB": 1.58, "wavenumbers_cm-1": "49i 44 57 73 97 103 115 150 156 182 212 224 241 257 264 368 377 506 651 692 709", "to_the_nearest_spectators_Å": ["F7–O(l) 2.71", "F3–O(l) 2.72", "F4–O(l) 2.76"], "structure_Å": "Mo1 0.00 0.00 3.39; F2 0.93 -1.19 4.50; F3 -1.08 1.12 2.02; F4 1.98 -0.20 1.39; F5 -1.48 0.09 4.45; F6 1.14 1.40 3.66; F7 -0.27 -1.42 2.10; Mo(s) -1.88 0.99 -0.03; Mo(s) 1.79 -1.83 -0.21; Mo(s) 0.87 0.77 -0.17; Mo(s) 3.72 0.53 -0.09; Mo(s) -1.01 -1.60 -0.07; O(l) -1.84 -3.26 0.89; O(l) -2.77 -0.69 0.88; O(l) 3.02 -2.74 1.07"}}, "notes": ["On the clean face, the saddle's mode hardly changes the reacting Mo–F distance, so it's mainly another motion, such as a turn, a slide or an approach to the slab."], "doubts": ["The barrier to getting through the layer from the gas has no estimate here, and may be what limits this step.", "Some of these results are doubtful; see the notes after them."], "notes_on_the_results": {"doubts": ["In rev-vdW-DF2 1 of 6 starts of MoF6* didn't stay as they were. The lowest of those became MoF5* + F*, 0.30 eV above the given state, which may be short-lived.", "In rev-vdW-DF2 1 of 6 starts of MoF5* didn't stay as they were. The lowest of those became MoF4* + F*, 0.20 eV above the given state, which may be short-lived.", "On PET-MAD 7 of 56 starts of MoF5* broke up, so it may split where it reaches the slab, as most of those starts put it in a ready hole in the layer. Its state is only the lowest that stayed whole.", "In rev-vdW-DF2 4 of 5 starts of MoF5* on the clean face didn't stay as they were. The lowest of those became MoF4* + F*, 0.76 eV below the given state, which may be short-lived.", "On PET-MAD 55 of 64 starts of MoF5* on the clean face broke up, so it may split as it lands. Its state is only the lowest that stayed whole."]}, "run_times": ["a search for a fragment's layers with the learned potential PET-MAD (89 atoms): 1,288 s on 16 vCPUs (AMD EPYC).", "anneals by molecular dynamics, and relaxations with a learned potential, and not DFT (76 atoms): 125 s on one shared H100.", "relaxations with a learned potential, and not DFT (76 atoms): 2 s on one shared H100.", "rev-vdW-DF2 relaxation of a slab in our DFT code, 5 runs (76 atoms): 40 to 87 s each on 16 vCPUs (AMD EPYC).", "rev-vdW-DF2 single point on a slab in our DFT code, with a search for lower electronic states, 4 runs (76 to 83 atoms): 20 to 694 s each on 16 vCPUs (AMD EPYC, Intel Xeon).", "a search for a fragment's poses with the learned potential PET-MAD (71 atoms): 204 s on 16 vCPUs (AMD EPYC).", "a search for a step's saddles with the learned potential PET-MAD, 2 runs (71 to 83 atoms): 1,070 to 1,930 s each on 16 vCPUs (AMD EPYC, Intel Xeon).", "a search for a fragment's poses among spectators with the learned potential PET-MAD (83 atoms): 593 s on 16 vCPUs (Intel Xeon).", "rev-vdW-DF2 search for a saddle and its ends in our DFT code, with the learned potential PET-MAD choosing the steps (83 atoms): 3,457 s on 16 vCPUs (Intel Xeon).", "r²SCAN+rVV10 single point on a slab in our DFT code, with a search for lower electronic states, 2 runs (76 to 83 atoms): 150 to 462 s each on 16 vCPUs (AMD EPYC).", "optB88-vdW single point on a slab in our DFT code, with a search for lower electronic states, 2 runs (76 to 83 atoms): 68 to 633 s each on 16 vCPUs (AMD EPYC, Intel Xeon).", "RPBE single point on a slab in our DFT code, with a search for lower electronic states, 2 runs (76 to 83 atoms): 35 to 233 s each on 16 vCPUs (AMD EPYC).", "rev-vdW-DF2 force constants of an adsorbate by finite differences in our DFT code, 2 runs (83 atoms): 458 to 2,151 s each on 16 vCPUs (AMD EPYC, Intel Xeon)."]}